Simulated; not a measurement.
{"formula": "BaAl2Se4", "space_group": "P4/nbm", "property": "band gap under pressure", "method": {"name": "r²SCAN+rVV10, from cells of slightly less and more volume with the shape and atoms relaxed, at 0 K", "program": "dft", "known_error": "In our tests of r²SCAN on nine mostly stiff crystals without moments, the gap's dE/d ln V was on average 1.0 eV from the measured one and its dE/dP 7 meV per GPa, though a soft crystal's error per GPa can be many times that."}, "notes": ["The remaining notes are on the crystal's structure and ground state.", "The gap in r²SCAN+rVV10 is typically 20 to 30% too narrow, by our tests."], "caution": "Some of these results are doubtful; see the notes after them.", "values": {"gap_slope_with_pressure_meV_per_GPa": 11.0, "gap_slope_with_log_volume_eV": -0.36, "least_direct_gap_slope_with_log_volume_eV": -0.05, "hydrostatic_bulk_modulus_GPa": 32.4}, "structure": {"origin_choice": 2, "cell": {"a": 8.033, "c": 6.176}, "sites": [["Ba", "2a", 0.25, 0.25, 0], ["Al", "2c", 0.75, 0.25, 0], ["Al", "2d", 0.75, 0.25, 0.5], ["Se", "8m", 0.0884, 0.9116, 0.2503]], "relaxed_in": "r²SCAN+rVV10", "starting_structure": "a calculated one from the Open Quantum Materials Database"}, "ground_state": {"method": "r²SCAN+rVV10", "program": "dft", "energy_above_hull_meV_per_atom": 0, "band_gap_eV": 3.48, "magnetic_order": "none"}, "notes_on_the_results": {"notes": ["With 2% less and more volume (steps of 0.02 in ln V), and the shape and atoms relaxed, the pressure changes by +0.68 and −0.61 GPa, which is a bulk modulus of 32.4 GPa. Each 1% of volume changes a by 0.40% and c by 0.19%.", "The r²SCAN+rVV10 gap changes by +7 meV when squeezed and by −8 meV when stretched, so dE/d ln V is −0.36 eV and dE/dP is 11.0 meV per GPa.", "The least direct gap changes by +1 meV when squeezed and by −1 meV when stretched, so its dE/d ln V is −0.05 eV and its dE/dP is 1.6 meV per GPa.", "A slope of under 1 eV in the volume is within the method's error, so even its sign is unsure."]}, "run_times": {"this_property": ["r²SCAN+rVV10 relaxation in a fixed cell, 5 runs (14 atoms, 96 k-points): from 7 s (2 steps) to 13 s (3 steps) on 16 vCPUs, summing to 49 s.", "r²SCAN+rVV10 single point with band energies, 3 runs (14 atoms, 24 k-points, bands at 21 k-points): 8 to 9 s each on 4 vCPUs (AMD EPYC), summing to 26 s.", "Together these used 15 vCPU-minutes."]}}